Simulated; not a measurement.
{"formula": "CuP4I", "space_group": "P2_1", "property": "orbital make-up of the electronic states", "method": {"name": "r²SCAN, with Löwdin's projections of the states", "program": "our DFT code", "known_error": "In our tests on 61 crystals, our DFT code and VASP agreed within 0.05 eV on a centre and 1 point on a share nine times in ten, but another choice of orbitals often changes a share by 10 to 60% of itself, and typically moves a centre by 0.1 eV, or by 0.3 for an early metal's d and 0.7 for a metal's p."}, "notes": ["Our DFT code projects the states on free atoms' orbitals, made orthogonal by Löwdin's method, and our own script averages over energy, so counts and shares are approximate.", "A shell's centre is the mean energy of the middle 80% of its filled states, over all its element's atoms, and its marks are the means around their 10% and 90% points. Its count includes its share of the bonds, so a formally empty shell has one too.", "Energies are from the valence-band top, and states are counted down to −12 eV, or −17 for P 3p and I 5p. A shell may have gaps between its marks, so its centre is a mean and needn't be a level. Weight in a distant band can pull a mark far out, and the centre too.", "The shares of the highest filled and the lowest empty state are means over any states that are degenerate with them. Those within 0.3 eV can differ, since a flatter band nearby can outweigh that state.", "The rest of the states lies in shells that aren't named, such as most elements' outer s, or in no orbital, as between the atoms. Most metals' empty p shells aren't projected on, so their neighbours' counts and shares take in part of that weight.", "These states are calculated without spin–orbit coupling, which would split I 5p.", "The remaining notes are on the crystal's structure and ground state.", "r²SCAN binds monovalent Cu in halides too weakly against divalent Cu and the metal, by 0.3 to 0.5 eV for each Cu atom in our tests against measurement. So it makes the real CuCl, CuBr and CuI unstable, and halides with less Cu too stable.", "r²SCAN puts Cu's and Ag's filled d levels too high, so such a compound's gap is typically 0.6 to 1.1 eV too narrow, and can close."], "structure": {"cell": {"a": 9.791, "b": 13.952, "c": 13.094, "beta": 108.97}, "sites": [["Cu", "2a", 0.0086, 0, 0.4259], ["Cu", "2a", 0.0974, 0.7096, 0.4395], ["Cu", "2a", 0.2067, 0.1564, 0.2117], ["Cu", "2a", 0.208, 0.882, 0.1446], ["Cu", "2a", 0.2121, 0.4327, 0.3509], ["Cu", "2a", 0.2123, 0.6064, 0.0109], ["P", "2a", 0.2329, 0.0585, 0.9439], ["P", "2a", 0.2333, 0.9844, 0.4303], ["P", "2a", 0.304, 0.7556, 0.4236], ["P", "2a", 0.3079, 0.2845, 0.9883], ["P", "2a", 0.306, 0.8862, 0.3262], ["P", "2a", 0.3154, 0.153, 0.0846], ["P", "2a", 0.3203, 0.8492, 0.8824], ["P", "2a", 0.3252, 0.1905, 0.5314], ["P", "2a", 0.3322, 0.9301, 0.0362], ["P", "2a", 0.3326, 0.111, 0.3815], ["P", "2a", 0.3492, 0.7009, 0.9462], ["P", "2a", 0.352, 0.3387, 0.4811], ["P", "2a", 0.386, 0.0881, 0.8502], ["P", "2a", 0.386, 0.9528, 0.598], ["P", "2a", 0.4088, 0.5276, 0.3986], ["P", "2a", 0.4088, 0.511, 0.0561], ["P", "2a", 0.4331, 0.4753, 0.8986], ["P", "2a", 0.4364, 0.5622, 0.5695], ["P", "2a", 0.449, 0.6236, 0.8361], ["P", "2a", 0.4524, 0.6734, 0.3516], ["P", "2a", 0.4582, 0.4141, 0.6403], ["P", "2a", 0.4576, 0.3665, 0.128], ["P", "2a", 0.4662, 0.2354, 0.9093], ["P", "2a", 0.4659, 0.8054, 0.5777], ["I", "2a", 0.003, 0.0195, 0.1324], ["I", "2a", 0.0021, 0.0314, 0.6288], ["I", "2a", 0.0943, 0.6744, 0.6373], ["I", "2a", 0.1046, 0.3337, 0.1777], ["I", "2a", 0.1037, 0.7078, 0.1281], ["I", "2a", 0.1077, 0.3342, 0.6524]], "relaxed_in": "r²SCAN", "starting_structure": "a calculated one from the Materials Project"}, "values": {"filled_shells": {"Cu 3d": {"electrons_per_atom": 9.7, "centre_eV": -2.09, "lower_mark_eV": -3.5, "upper_mark_eV": -0.8}, "P 3p": {"electrons_per_atom": 3.3, "centre_eV": null, "lower_mark_eV": null, "upper_mark_eV": -1.4}, "I 5p": {"electrons_per_atom": 5.5, "centre_eV": -2.2, "lower_mark_eV": -3.9, "upper_mark_eV": -0.5}}, "shares_within_0.3_eV_of_the_valence_band_top_percent": {"I 5p": 43, "Cu 3d": 34, "P 3p": 17, "the rest": 6}, "shares_within_0.3_eV_of_the_conduction_band_bottom_percent": {"P 3p": 70, "I 5p": 3, "Cu 3d": 3, "the rest": 24}, "shares_of_the_highest_filled_state_percent": {"I 5p": 41, "Cu 3d": 32, "P 3p": 21, "the rest": 7}, "shares_of_the_lowest_empty_state_percent": {"P 3p": 66, "Cu 3d": 4, "I 5p": 3, "the rest": 26}}, "ground_state": {"method": "r²SCAN", "program": "our DFT code", "energy_above_hull_meV_per_atom": 11, "magnetic_order": "none"}, "notes_on_the_results": {"notes": ["Part of P 3p lies far down, among the s bands, which pull its lower mark down to −10.7 eV, and can pull its centre too, which comes out at −4.67 eV, so neither is given as a value."]}, "run_times": {"this_property": ["Our DFT code, r²SCAN single point with density of states (72 atoms, 36 k-points, 120-point k-mesh for the density of states): 28 min on 16 vCPUs (Intel Xeon)."]}}